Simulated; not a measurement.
{"formula": "Pt3Cu4Au2", "space_group": "C2/m", "property": "optical response and colour of a metal", "method": {"name": "r²SCAN", "program": "dft", "known_error": "In our tests on 21 metals, its reflectance near 633 nm missed the measured one by 4 percentage points in the median, but by 19 to 28 in copper, TiN and AuAl₂, and in an earlier test by 38 in VN."}, "notes": ["The spectrum is that of independent particles, without local fields or spin–orbit coupling. The free electrons' damping isn't calculated, but taken as 0.1 eV. The transitions between bands are smeared by 0.1 eV, and their lifetimes, which would smooth peaks and dips, are left out.", "A reflectance is a flat surface's at normal incidence, and the colour is that of its mirror reflection in daylight. They and ε are means over polarisations. The film is free-standing and has that mean ε, and the sunlight is AM1.5G. The sphere is far smaller than the wavelength, and a value for a range is a mean over photon energy.", "r²SCAN puts the filled d bands of Cu and Au too high, so any transitions from them begin too low, in a true metal by some tenths of an eV.", "The lowest plasmon is taken as the first energy at which ε₁ rises through zero with an ε₂ under 2, or under 5 if that zero is sharp."], "values": {"unscreened_plasma_energy_of_free_electrons_eV": 5.04, "least_unscreened_plasma_energy_over_polarisations_eV": 4.65, "polarisation_of_plasmon_and_onset": "in the direction in which the crystal conducts best", "lowest_plasmon_eV": null, "interband_onset_eV": null, "reflectance_percent": {"450 nm": 56, "550 nm": 63, "633 nm": 66, "650 nm": 66}, "permittivity_at_633_nm": {"ε1": -11, "ε2": 20}, "interband_ε2": {"0.5 eV": 81, "0.75 eV": 53, "1 eV": 44, "1.25 eV": 36, "1.5 eV": 29, "2 eV": 19, "3 eV": 10, "5 eV": 5.5}, "plasmonic_quality_−ε1/ε2_at_633_nm": 0.54, "colour_CIELAB": {"L*": 83, "a*": 0, "b*": 6, "C*": 6}, "sunlight_absorbed_by_an_opaque_piece_percent": 33, "daylight_through_a_10_nm_film_percent": 25, "width_of_hyperbolic_range_eV": 0.0, "absorption_of_a_small_sphere_in_water_um2_per_um3": {"400 to 700 nm": 19, "700 to 1350 nm": 4.0}, "mean_interband_ε2_from_800_to_2500_nm": 46}, "structure": {"cell": {"a": 8.306, "b": 3.929, "c": 8.079, "beta": 104.46}, "sites": [["Pt", "2a", 0, 0, 0], ["Pt", "4i", 0.3368, 0, 0.4373], ["Cu", "4i", 0.0054, 0, 0.3385], ["Cu", "4i", 0.3351, 0, 0.1106], ["Au", "4i", 0.3308, 0, 0.7837]], "relaxed_in": "r²SCAN", "starting_structure": "a calculated one from the Alexandria database"}, "ground_state": {"method": "r²SCAN", "program": "dft", "energy_above_hull_meV_per_atom": 44, "magnetic_order": "none"}, "notes_on_the_results": {"notes": ["The free electrons' plasma energy is 5.04 eV (5.5 along c, 4.9 perpendicular to the bc plane and 4.6 along b). The plasmon is given for light polarised in the direction in which the crystal conducts best. That polarisation's ε₁ first rises through zero at 5.64 eV, but with an ε₂ of 4.6 that is too damped to count as a plasmon. With such a loss a zero counts only if its width is under a fifth of its energy, and this one's width is 5.23 eV. That polarisation has no plasmon up to 24 eV.", "For light polarised in the direction in which the crystal conducts best, the ε₂ of the transitions between bands is already over 1 at 0.3 eV, the lowest energy that is looked at, so no onset is given.", "At 633 nm, depending on the polarisation, the reflectance runs from 64 to 67%, a contrast of 2 points by the unrounded values.", "The absorption of a small sphere of it in water has no strong, clear peak between 0.5 and 5 eV, but rises to 79 μm² per μm³ by 5 eV. The sphere's plasmon needs ε₁ near −3.5 and a small ε₂.", "From 6.40 eV to 7.62 eV, ε₁ is negative for one polarisation and positive for another, and that is the widest of several such stretches. But to count as hyperbolic it has to be larger in size than ε₂ in both, and no such range is 0.05 eV wide. Within that stretch it comes nearest at 7.16 eV, where ε is −0.42 + 4.4i at 44° from a and 0.42 + 4.4i at 29° from c."]}, "run_times": {"this_property": ["r²SCAN single point with independent-particle optics (9 atoms, 576 k-points, 144-point k-mesh for the optics, 141 bands, k·p interpolation between the k-points): 52 s on 16 vCPUs (AMD EPYC)."]}}